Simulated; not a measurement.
{"formula": "BiMgF5", "space_group": "P2_1/c", "property": "Bader charges", "method": {"name": "r²SCAN, with Bader's analysis of the density", "program": "our DFT code", "known_error": "In our tests on over 100 crystals, our DFT code's and VASP's mean charges of an element differed by 0.01 e in the median, and by about 0.3 e at most, in perchlorates, where our DFT code's match a calculation with all the electrons."}, "notes": ["A Bader charge is not an oxidation state: in a salt it's usually smaller, and in an alloy it also counts how the atoms share the space.", "Our own script averages the atoms' charges, and gives any maximum of the density on a bond between two like atoms of a non-metal or metalloid to those atoms.", "The values leave out spin–orbit coupling.", "The remaining notes are on the crystal's structure and ground state.", "Without spin–orbit coupling, the gap in r²SCAN of a compound of Pb, Bi or Po can be far wider than the real one, as it is in PbTe and Bi₂Te₃.", "With spin–orbit coupling a gap in r²SCAN is usually too narrow, so it needn't be nearer the real one than the gap without."], "caution": "The crystal's structure or ground state is in some doubt; see the notes after the results.", "structure": {"cell": {"a": 4.926, "b": 9.807, "c": 8.153, "beta": 95.1}, "sites": [["Bi", "4e", 0.0495, 0.2406, 0.3998], ["Mg", "4e", 0.4518, -0.0079, 0.8064], ["F", "4e", 0.1298, 0.6292, 0.3276], ["F", "4e", 0.23, 0.1484, 0.6999], ["F", "4e", 0.234, 0.6071, 0.7003], ["F", "4e", 0.3455, 0.1028, 1.0028], ["F", "4e", 0.4428, 0.1256, 0.368]], "relaxed_in": "r²SCAN", "starting_structure": "a calculated one from the Materials Project"}, "values": {"mean_charges_e": {"Bi": 2.27, "Mg": 1.8, "F": -0.81}, "mean_basin_volumes_Å3": {"Bi": 18.8, "Mg": 4.5, "F": 14.8}}, "ground_state": {"method": "r²SCAN", "program": "our DFT code", "energy_above_hull_meV_per_atom": 69, "magnetic_order": "none"}, "notes_on_the_results": {"notes": ["The remaining notes are on the crystal's structure and ground state.", "The crystal's relaxation moved far from the starting structure.", "Another structure of this formula, one from the Materials Project in space group C2/c, lies 8 meV per atom below the crystal."]}, "run_times": {"this_property": ["Our DFT code, r²SCAN single point with Bader charges (28 atoms, 108 k-points): 20 s on 16 vCPUs (Intel Xeon)."]}}